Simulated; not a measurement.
{"material": "amorphous Si₁₈Ge₁₇S₆₅", "family": "chalcogenide glasses", "design": {"Ge": 17, "As": 0, "Sb": 0, "Si": 18, "Ga": 0, "chalcogens": {"S": 100}}, "nominal_atomic_percent": {"Si": 18, "Ge": 17, "S": 65.0}, "method": "A learned potential (a NEP fitted to r²SCAN-D3) cooled 16 melts of about 400 atoms from 1400 K at 0.5 K/ps in LAMMPS. The melts were cooled under 0.1 GPa, which was then released. The densities and neighbours are the potential's, at 300 K, over the 16 that stayed amorphous. The mean coordination counts an atom's neighbours, which lie within 1.18 times the sum of the covalent radii. The neighbours are counted in the same way. The rest are means over small cells, which the potential quenched faster. r²SCAN-D3 in the DFT code relaxed the atoms without spin, in a cell whose volume the potential had set, and HSE06 was run on the result. A gap lies between a cell's highest filled and lowest empty levels at Γ. The gap without tail states leaves about four orbitals per hundred atoms out of each band. The formation energy is from the elements' crystals, with no correction. The quench is many orders of magnitude faster than any real melt's, and the glass has no hydrogen or pores, so a deposited film may be denser or lighter. This composition may crystallise or unmix when it is really melted. In tests r²SCAN-D3 lowered the potential's resting cells by 20 to 75 meV/atom, so the potential's structures are approximate.", "check_against_measurements": {"summary": "This method's density was compared with 44 bulk chalcogenide glasses. It was 5% low on average and 12% low at worst, and a change between any two was off by 4.4% (root mean square). Between like glasses of one series it did no better than keeping the volume of an atom constant. The error follows the composition, for a reason that is unchecked. Ge–As–Se glasses with at most 25% Ge and at least 60% Se were 6 to 10% too light and GeS₂ 12%, while selenides with 33 to 40% Ge were within 2%, glasses with Ga within about 3%, and tellurides 0 to 5% too light. The number density is the same quantity over the known mean mass, so it has the same errors. No deposited film was compared, and nor was any gap, formation energy or coordination number.", "properties": {"density": {"bar": "met", "least_change_taken_as_resolved": "13%"}, "number density": {"bar": "met", "least_change_taken_as_resolved": "13%"}}}, "density_g_per_cm3": {"mean": 2.059, "standard_error": 0.015}, "atoms_per_nm3": {"mean": 32.421, "standard_error": 0.234}, "mean_coordination": {"mean": 2.675, "standard_error": 0.004}, "formation_energy_ev_per_atom": {"mean": -0.476, "standard_error": 0.006}, "r2scan_gap_ev": {"mean": 1.147, "standard_error": 0.314}, "r2scan_gap_without_tail_states_ev": {"mean": 2.558, "standard_error": 0.123}, "hse06_gap_ev": {"mean": 1.626, "standard_error": 0.393}, "hse06_gap_without_tail_states_ev": {"mean": 3.264, "standard_error": 0.133}, "each_glass_density_g_per_cm3": [2.135, 1.992, 2.076, 2.01, 1.991, 2.022, 2.032, 2.14, 2.099, 2.134, 1.96, 2.092, 1.995, 2.122, 2.058, 2.081], "neighbours": {"Ge": {"Ge": {"number": 0.143, "distance_angstrom": 2.568}, "Si": {"number": 0.017, "distance_angstrom": 2.692}, "S": {"number": 3.527, "distance_angstrom": 2.272}}, "Si": {"Ge": {"number": 0.016, "distance_angstrom": 2.692}, "Si": {"number": 0.026, "distance_angstrom": 2.588}, "S": {"number": 4.0, "distance_angstrom": 2.135}}, "S": {"Ge": {"number": 0.922, "distance_angstrom": 2.272}, "Si": {"number": 1.108, "distance_angstrom": 2.135}, "S": {"number": 0.002, "distance_angstrom": 2.025}}}, "small_cells": {"asked": 6, "relaxed": 6, "with_hse06": 6, "whose_relaxation_ended_early": 0, "with_crystalline_order": 0}, "run_times": ["a learned potential's quench at 0.5 K/ps in LAMMPS, 4 melts to a run, 4 runs (400 atoms): 4,416 to 6,296 s each on 4 vCPUs (AMD EPYC, Intel Xeon).", "a learned potential's quench of 6 small cells in LAMMPS (80 atoms): 182 s on 4 vCPUs (AMD EPYC).", "r²SCAN-D3 relaxation, 6 runs (78 to 82 atoms): 107 to 211 s each on 16 vCPUs (AMD EPYC, Intel Xeon).", "r²SCAN-D3 single point, 6 runs (78 to 82 atoms): 7 to 20 s each on 16 vCPUs (AMD EPYC, Intel Xeon).", "HSE06 single point, 5 runs (78 to 82 atoms): 17 to 42 s each on 16 vCPUs (AMD EPYC, Intel Xeon).", "HSE06 single point (80 atoms): 193 s on 16 vCPUs (Intel Xeon)."]}